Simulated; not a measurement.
{"formula": "Sr3CoTaO7", "space_group": "Aea2", "property": "relaxed structure and formation energy", "method": {"name": "r²SCAN+U (U = 2.3 eV on Co)", "program": "dft", "known_error": "On oxides and halides with a U in our tests, it missed measured formation enthalpies by 0.03 eV per atom and volumes by 1% on average. Its competing phases and elements may have used any of our builds. Put on one zero, their energies agreed within 0.13 meV per atom in nine of ten, but about one magnetic run in fifty ended in another state."}, "notes": ["DFT took every step of the relaxation. No distortion of lower symmetry was looked for, except any that an order of spins or orbitals brings, so the crystal may be unstable against one.", "The values with spin–orbit coupling rest on a further run, with no atom moved and the spins started along c. All the others leave it out.", "The hull is built from a list of measured and predicted phases of these elements, in the same method. Most of those were relaxed by a learned potential and then loosely by DFT, which in a few left the potential's cell as it was.", "The energies of the metals with a U, and of O₂, F₂ and Cl₂, each have a shift that is fitted to measured formation enthalpies.", "A label such as Sr1 counts that element's sites, in the structure's order.", "The formation energy is relative to fcc Sr (ferromagnetic in r²SCAN, unlike the real metal; the moments lower that metal by about 8 meV per Sr atom), Co's fitted energy, bcc Ta and O₂'s fitted energy.", "In our tests on oxides, the gap in r²SCAN with a U missed measured ones by 0.5 eV on average, and was about as often too wide as too narrow.", "r²SCAN+U can choose the wrong magnetic order, or give one to a crystal that really has none."], "caution": "Some of these results are doubtful; see the notes after them.", "values": {"formation_energy_eV_per_atom": -2.89, "energy_above_hull_meV_per_atom": 26, "band_gap_eV": 1.46, "gap_is_direct": false, "least_direct_gap_eV": 1.67, "density_g_per_cm3": 6.3, "volume_Å3_per_atom": 13.5, "magnetic_order": "antiferromagnetic", "kind_of_order_is_decided_in_this_method": false, "net_moment_μB_per_formula_unit": 0.0, "formation_energy_with_spin_orbit_eV_per_atom": -2.889, "band_gap_with_spin_orbit_eV": 1.43, "dimensions_of_bonding": 3, "is_polar": true, "nearest_neighbours_Å": {"Co–O": 1.86, "Ta–O": 1.9, "Sr–O": 2.33}, "neighbours": {"Sr1": "9 O at 2.66 to 2.77 Å", "Sr2": "10 O at 2.58 to 2.92 Å [2 more O at 3.42 Å]", "Sr3": "7 O at 2.33 to 2.75 Å [2 more O at 3.11 Å]", "Co": "6 O (5 at 1.86 to 2.04 and 1 at 2.41 Å) [CoO₆ octahedron, uneven bonds, angles 84 to 96°]", "Ta": "6 O (1 at 1.90, 4 at 1.98 and 1 at 2.06 Å) [TaO₆ octahedron]", "O1": "1 Co at 2.00 Å and 5 Sr (1 at 2.33 and 4 at 2.77 Å)", "O2": "1 Ta at 1.90 Å, 1 Co at 2.41 Å (Ta–O–Co 180°) and 4 Sr at 2.79 Å", "O3": "1 Ta at 2.06 Å and 5 Sr (2 at 2.74 and 3 at 2.75 Å)", "O4": "2 Ta at 1.98 Å (156° apart) and 2 Sr at 2.56 and 2.92 Å", "O5": "2 Co at 1.86 and 2.04 Å (169° apart) and 4 Sr at 2.58 to 2.67 Å"}, "shortest_distances_of_other_pairs_Å": {"Sr–Co": 3.2, "Sr–Ta": 3.46, "Sr–Sr": 3.53, "Co–Co": 3.88, "Ta–Ta": 3.88}, "lowest_mixture_of_other_formulas": [{"formula": "Sr4CoTaO8", "space_group": "Cmmm", "share_of_atoms": 0.583, "formation_energy_eV_per_atom": -2.949, "structure_is_by_analogy": true}, {"formula": "Sr2CoTaO6", "space_group": "Fm-3m", "share_of_atoms": 0.417, "formation_energy_eV_per_atom": -2.87, "structure_is_from": "the Materials Project"}], "energy_above_that_mixture_meV_per_atom": 26}, "structure": {"cell": {"a": 5.49, "b": 5.489, "c": 21.508}, "sites": [["Sr", "4a", 0, 0, 0], ["Sr", "4a", 0, 0, 0.1639], ["Sr", "4a", 0, 0, 0.3747], ["Co", "4a", 0, 0, 0.5764], ["Ta", "4a", 0, 0, 0.7766], ["O", "4a", 0, 0, 0.4832], ["O", "4a", 0, 0, 0.6884], ["O", "4a", 0, 0, 0.8723], ["O", "8b", 0.1975, 0.1976, 0.2797], ["O", "8b", 0.2379, 0.2398, 0.5849]], "relaxed_in": "r²SCAN+U (U = 2.3 eV on Co)", "before_relaxation": {"source": "a calculated one from the Materials Project", "space_group": "C2", "cell": {"a": 5.6, "b": 21.279, "c": 5.6, "beta": 90.05}, "sites": [["Sr", "2a", 0, 0, 0], ["Sr", "2a", 0, 0.1625, 0], ["Sr", "2a", 0, 0.7898, 0], ["Sr", "2b", 0, 0.2874, 0.5], ["Sr", "2b", 0, 0.4998, 0.5], ["Sr", "2b", 0, 0.6624, 0.5], ["Co", "2a", 0, 0.5881, 0], ["Co", "2b", 0, 0.0833, 0.5], ["Ta", "2a", 0, 0.3839, 0], ["Ta", "2b", 0, 0.8843, 0.5], ["O", "2a", 0, 0.2862, 0], ["O", "2a", 0, 0.4734, 0], ["O", "2a", 0, 0.6809, 0], ["O", "2b", 0, 0.1763, 0.5], ["O", "2b", 0, 0.7871, 0.5], ["O", "2b", 0, 0.9752, 0.5], ["O", "4c", 0.2354, 0.577, 0.2359], ["O", "4c", 0.2359, 0.0778, 0.2647], ["O", "4c", 0.2499, 0.3794, 0.7494], ["O", "4c", 0.2499, 0.8793, 0.7494]]}}, "notes_on_the_results": {"notes": ["The crystal's relaxation began in space group C2 with 24 atoms in the primitive cell, and ended within 0.03 Å of the higher symmetry of space group Aea2.", "Through its 9 O, Sr1 shares faces with 5 Sr and 4 Co, edges with 4 Sr, and corners with 8 Sr and 1 Ta. Through its 10 O, Sr2 shares faces with 5 Sr and 4 Co, edges with 1 Sr and 4 Ta, and corners with 8 Sr. Through its 7 O, Sr3 shares edges with 9 Sr and 4 Ta, and corners with 4 Sr and 1 Co. Through its 6 O, Co shares faces with 8 Sr, and corners with 1 Sr, 4 Co (Co–O–Co 169°) and 1 Ta. Through its 6 O, Ta shares edges with 8 Sr, and corners with 1 Sr, 1 Co and 4 Ta (Ta–O–Ta 156°).", "Another structure of this formula, one from the Materials Project in space group Aea2 too but with its atoms arranged differently, lies 7 meV per atom above the crystal.", "Occupations of the d shells' natural orbitals, out of 1 for each spin, with U = 2.3 eV on Co: Co, majority 1.00 × 3, 0.99, 0.98 and minority 1.00, 0.42, 0.22, 0.20, 0.16.", "The electrons with a U may settle in several states, and this is the lowest that a search found in this cell.", "The band gap is indirect, from the zone-boundary point k = (0.5, 0, 1) to Γ. The least direct gap lies at the zone-boundary point k = (0.5, 0, 1). Here k is in the reciprocal axes of the conventional cell."]}, "run_times": {"relaxation_and_ground_state": ["The learned potential PET-OMat, first guess at the structure, which DFT may not use (24 atoms): 9 s on 4 vCPUs (Intel Xeon).", "r²SCAN+U single point, 8 runs (24 atoms): from 32 s (24 k-points, spin-polarised, light settings) to 2.0 min (36 k-points, spin-polarised) on 4 vCPUs (Intel Xeon), summing to 8.0 min.", "r²SCAN+U single point, 28 runs: from 11 s (24 atoms, 72 k-points, spin-polarised, light settings) to 1.9 min (24 atoms, 270 k-points, spin-polarised) on 16 vCPUs, summing to 24 min.", "r²SCAN+U search for the lowest filling of the orbitals, 4 runs (24 atoms, 10 k-points, spin-polarised, light settings): 58 s to 7.0 min each on 4 vCPUs (Intel Xeon), summing to 15 min.", "r²SCAN+U relaxation, 8 runs (24 atoms): from 20 s (36 k-points, spin-polarised, 8 steps) to 4.8 min (128 k-points, spin-polarised, 12 steps) on 16 vCPUs, summing to 15 min.", "r²SCAN+U single point with band energies, 3 runs (24 atoms, spin-polarised): from 8 s (24 k-points, bands at 9 k-points) to 75 s (162 k-points, bands at 64 k-points) on 16 vCPUs, summing to 1.9 min.", "r²SCAN+U+SOC single point with band energies (24 atoms, 24 k-points, bands at 9 k-points): 18 s on 16 vCPUs (AMD EPYC).", "Together these used 13 vCPU-hours."]}}